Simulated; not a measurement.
{"subject": "A step of wet etching: the Si–Si bond of SiF–Si at a corner of a ten-atom cage cut from silicon and capped with H, as on a (111) face, attacked in water by H₂O₂, as an oxidant, with 3 further water molecules", "context": "The cluster is a free molecule that stands for one site of silicon, with no lattice to hold it. The etchant is met in peroxide baths. Clusters and etchants are crossed systematically, so this needn't be a workable etch, and one step's rate isn't a film's etch rate.", "cluster_smiles": "F[Si:1]12[SiH2][SiH]3[SiH2][SiH]([SiH2][SiH]([SiH2]3)[SiH2:2]1)[SiH2]2", "etchant_smiles": "[OH:3][OH:4]", "numbered_atoms": "1 is the centre, 2 leaves it, and 3 or an atom like it attacks, and parts from 4. Protons on N, O, S and halogens are free to move, so the names are of the starting forms.", "total_charge": 0, "method": {"search": "A learned potential (OrbMol-v2), with a correction for the solvent that we fitted to DFT, searched at random for the complexes, intermediates and saddles, with protons passing directly or by way of the other molecules. It kept only paths on which the named etchant breaks the named bond, though a water may bind the centre too, and which leave the cluster's other bonds whole. So an attack by another of the molecules, on another bond or on a capping group may be faster. Most of that search ran on a quicker network that we taught to copy the potential, which then refined the lowest. All structures are closed shells, so no path by way of radicals, or of the solid's own electrons and holes, was searched.", "structures_and_vibrations": "B3LYP-D4 in PySCF, in a C-PCM continuum of water with SMD's radii (but at least 2 Å for metals), then converged the lowest candidates, followed each saddle downhill to both its ends by relaxations in short steps, and gave the vibrations, by differences of its forces. Its basis is def2-SVP on H to F, and def2-TZVP on heavier atoms without the main groups' f functions, with diffuse functions on N, chalcogens and halogens. Every structure, vibration and energy here is from DFT or beyond. ", "energies": "Final energies are single points by PySCF, in the def2-TZVPD basis with density fitting, in SMD's continuum of water at 25 °C, with SMD18's radii for Br and I and at least 2 Å for each metal. Elements past Kr have def2's scalar-relativistic core potentials, and there is no other relativity, no spin–orbit coupling and no counterpoise correction. The second continuum is C-PCM, with 1.2 times the van der Waals radii (1.32 Å for H, and at least 2.4 Å for metals) and no surface tensions. The values in a vacuum are on the same structures. There most ions with two or more negative charges don't bind their last electrons, which only the basis holds in. CCSD(T) is a composite estimate of its basis limit in a vacuum, with ωB97M-V's solvation energy added: Hartree–Fock in quadruple zeta, MP2's correlation extrapolated from triple and quadruple zeta (both by PySCF), and Psi4's DLPNO-CCSD(T) less its local MP2 in triple zeta, with its normal cut-offs, but for a tight one on pairs and looser ones on triples. The bases are jun-cc-pV(n+d)Z for H, B to F and Al to Cl, cc-pwCVnZ for the d block, and aug-cc-pwCVnZ less its highest diffuse shell for the heavier p block, with core potentials from Cu on. The d block's outer cores and the heavier p block's d shells are correlated, and other cores are frozen. On 14 small reactions of ours, the local approximation was 0.014 eV (0.6% of their mean size) from canonical CCSD(T) on average, and at most 0.04 eV (3%), and bound every complex a little too weakly.", "charges_and_bond_orders": "Charges, Wiberg's bond orders (both in intrinsic atomic orbitals) and frontier levels are ωB97M-V's in SMD. Atoms are numbered by their lines in that point's own structure, and angles are in degrees.", "free_energies": "A free energy adds to each method's energy the zero-point and thermal terms of a rigid rotor and harmonic oscillator, with Grimme's free-rotor entropy for soft modes, at 1 mol/L. Each state is the lowest arrangement that was found for it, with no symmetry number or entropy of conformers, so values are for one bond. Changes of conformer and of hydrogen bonds, the moves of protons away from an intermediate's centre or within the reactants' and products' complexes, and a metal's uptake of water are all taken to be fast.", "barriers_and_rates": "The barrier is the largest rise in free energy along the path, from the separate reactants, their complex, or any intermediate that is reached before that rise's top. B3LYP-D4, with estimated thermal terms, judges which minima off the path are so reached. But where such a minimum seemed deep enough to raise the barrier, and its way in lay within about 30 kJ/mol of that top, ωB97M-V at 25 °C settles it for all methods. Every method's barrier is along the path that is lowest by ωB97M-V, which needn't be its own lowest. Rates are Eyring's, with no tunnelling or recrossing. The continuum is that of pure water at 25 °C at every temperature, which is a rough stand-in for a hot or concentrated bath, and its own entropy is counted in the energy. Bringing molecules together costs a gas's entropy here, so a barrier from the separate reactants probably grows too fast with temperature, by roughly 15 kJ/mol in 100 K, and these rates give no reliable activation energy."}, "known_errors": "These calculations missed their check against measurements, in every method. On 31 measured rates of molecules in water, ωB97M-V's barriers are 13 kJ/mol (17%) off on average, which is over a hundredfold in rate. It orders 49 of 53 clearly different pairs of molecules' rates rightly, but its differences are about as far off as the measured ones are large. Against 19 etch rates of Si, Ge and their compounds, each taken as one site's barrier, it's 27 kJ/mol (30%) off, and orders only 16 of 21 clear pairs rightly, so it doesn't predict selectivities. Its 22 activation energies are 30 kJ/mol (51%) too low on average. No molecule tested an oxidation, fluoride's attack on Si, or any bond of Si or Ge but Si–O, and nothing tested HfO₂, ZrO₂, a low-k film or any III–V compound but AlN. For Si–Si and Si–H bonds, ωB97M-V's barriers are 4 kJ/mol (5%) off on average against five etch rates of silicon, in baths with no oxidant. In our oxidations by peroxides, ωB97M-V is on average 14 kJ/mol (about 12% of the barrier) above CCSD(T) at 100 highest saddles whose O–O is over 1.7 Å, by up to 49, but on average level with it at 292 shorter ones. So a barrier with a long O–O is probably too high, and its choice between two mechanisms with unlike O–O lengths is unreliable. The products' complex is the lowest oxidised form that was found, which may lie further steps beyond the last saddle. In our own tests, three new searches in place of the one, with an earlier and less thorough way of following them up, moved 102 barriers by 4 kJ/mol (6%) on average, 13 of them by over 10, and by at most 26. Converging and vibrating the structures again in a triple-zeta basis on every atom moved 21 smaller cases' barriers by 1.2 kJ/mol (1.4%) on average, and by at most 4. The forces leave out the grid's response. Adding it, on a finer grid, moved 34 structures' free energies by 0.3 kJ/mol on average (0.4% of a typical barrier), and by at most 3.", "separate_reactants": {"about": "The zero of every level is the cluster alone at 1 mol/L, and the etchant together with its waters at 1 mol/L, each in the continuum.", "cluster": {"centre": "Si2", "centre's_charge": 0.58, "centre's_neighbours": [{"atoms": "Si2–Si10", "group": "SiH₂(Si), which leaves", "length_ang": 2.349, "bond_order": 0.96, "charge": 0.2}, {"atoms": "Si2–F1", "group": "F", "length_ang": 1.654, "bond_order": 0.59, "charge": -0.59, "hydrogen_bonds_accepted": 0, "angle_from_the_leaving_atom": 108}, {"atoms": "Si2–Si3", "group": "SiH₂(Si)", "length_ang": 2.35, "bond_order": 0.96, "charge": 0.2, "angle_from_the_leaving_atom": 110}, {"atoms": "Si2–Si11", "group": "SiH₂(Si)", "length_ang": 2.35, "bond_order": 0.96, "charge": 0.2, "angle_from_the_leaving_atom": 110}], "highest_filled_eV": -9.364, "lowest_empty_eV": -0.008}, "etchant_with_its_waters": {"molecules": "H₂O₂ + 3 H₂O", "highest_filled_eV": -10.452}}, "mechanism": "oxidation in several steps", "lowest_path_found": [{"point": "the reactants' complex", "molecules": "Si₁₀H₁₅F + H₂O₂ + 3 H₂O", "free_energy_at_25_C_kJ_per_mol": {"ωB97M-V": 28.7, "PBE0-D3(BJ)": 27.7, "r²SCAN-D4": 28.6, "LC-ωPBE-D3(BJ)": 30.7, "ωB97M-V in C-PCM": 35.5}, "energy_without_thermal_terms_by_ωB97M-V_kJ_per_mol": -23.2, "centre": "Si2", "centre's_charge": 0.56, "centre's_neighbours": [{"atoms": "Si2–Si10", "group": "SiH₂(Si), which leaves", "length_ang": 2.349, "bond_order": 0.97, "charge": 0.21}, {"atoms": "Si2–F1", "group": "F", "length_ang": 1.667, "bond_order": 0.58, "charge": -0.57, "hydrogen_bonds_accepted": 1, "angle_from_the_leaving_atom": 108}, {"atoms": "Si2–Si3", "group": "SiH₂(Si)", "length_ang": 2.349, "bond_order": 0.97, "charge": 0.21, "angle_from_the_leaving_atom": 113}, {"atoms": "Si2–Si11", "group": "SiH₂(Si)", "length_ang": 2.35, "bond_order": 0.97, "charge": 0.21, "angle_from_the_leaving_atom": 109}]}, {"point": "saddle 1", "what": "Between the two ends of its descents, Si2–O12 forms and H32 moves from O12 to O14.", "unstable_mode_per_cm": "516i", "that_mode_mostly_changes": ["O12–H32", "O14–H32"], "free_energy_at_25_C_kJ_per_mol": {"ωB97M-V": 64.1, "PBE0-D3(BJ)": 61.9, "r²SCAN-D4": 52.4, "LC-ωPBE-D3(BJ)": 67.6, "ωB97M-V in C-PCM": 74.4}, "energy_without_thermal_terms_by_ωB97M-V_kJ_per_mol": 17.1, "note": "By ωB97M-V, with the thermal terms, it lies under a neighbouring minimum, and so is no barrier from that side.", "centre": "Si2", "centre's_charge": 0.74, "centre's_neighbours": [{"atoms": "Si2–Si10", "group": "SiH₂(Si), which leaves", "length_ang": 2.351, "bond_order": 0.93, "charge": 0.18}, {"atoms": "Si2–F1", "group": "F", "length_ang": 1.672, "bond_order": 0.55, "charge": -0.6, "hydrogen_bonds_accepted": 0, "angle_from_the_leaving_atom": 117}, {"atoms": "Si2–Si3", "group": "SiH₂(Si)", "length_ang": 2.446, "bond_order": 0.81, "charge": 0.09, "angle_from_the_leaving_atom": 96}, {"atoms": "Si2–Si11", "group": "SiH₂(Si)", "length_ang": 2.362, "bond_order": 0.92, "charge": 0.17, "angle_from_the_leaving_atom": 122}, {"atoms": "Si2–O12", "group": "O(O)", "length_ang": 2.011, "bond_order": 0.32, "charge": -0.46, "hydrogen_bonds_accepted": 1, "angle_from_the_leaving_atom": 91}], "other_changing_bonds": [{"atoms": "O12–H32", "length_ang": 1.241, "bond_order": 0.39}, {"atoms": "O14–H32", "length_ang": 1.177, "bond_order": 0.45}]}, {"point": "intermediate 1", "what": "an adduct", "molecules": "Si₁₀H₁₆O₂F⁻ + H₃O⁺ + 2 H₂O", "free_energy_at_25_C_kJ_per_mol": {"ωB97M-V": 75.2, "PBE0-D3(BJ)": 70.7, "r²SCAN-D4": 54.1, "LC-ωPBE-D3(BJ)": 83.7, "ωB97M-V in C-PCM": 86.7}, "energy_without_thermal_terms_by_ωB97M-V_kJ_per_mol": 16.2, "centre": "Si2", "centre's_charge": 0.72, "centre's_neighbours": [{"atoms": "Si2–Si10", "group": "SiH₂(Si), which leaves", "length_ang": 2.464, "bond_order": 0.77, "charge": 0.09}, {"atoms": "Si2–F1", "group": "F", "length_ang": 1.828, "bond_order": 0.35, "charge": -0.61, "hydrogen_bonds_accepted": 2, "angle_from_the_leaving_atom": 166}, {"atoms": "Si2–Si3", "group": "SiH₂(Si)", "length_ang": 2.364, "bond_order": 0.92, "charge": 0.16, "angle_from_the_leaving_atom": 96}, {"atoms": "Si2–Si11", "group": "SiH₂(Si)", "length_ang": 2.356, "bond_order": 0.93, "charge": 0.18, "angle_from_the_leaving_atom": 96}, {"atoms": "Si2–O13", "group": "O(O)", "length_ang": 1.76, "bond_order": 0.62, "charge": -0.52, "hydrogen_bonds_accepted": 1, "angle_from_the_leaving_atom": 78}]}, {"point": "saddle 2", "what": "Between the two ends of its descents, Si10–O13 forms, Si2–Si10 breaks, O12–O13 breaks, H34 moves from O14 to O16 and H39 moves from O16 to O12.", "unstable_mode_per_cm": "352i", "that_mode_mostly_changes": ["O12–O13", "Si10–O13"], "free_energy_at_25_C_kJ_per_mol": {"ωB97M-V": 87.4, "PBE0-D3(BJ)": 74.0, "r²SCAN-D4": 42.9, "LC-ωPBE-D3(BJ)": 105.4, "ωB97M-V in C-PCM": 96.6}, "energy_without_thermal_terms_by_ωB97M-V_kJ_per_mol": 32.3, "centre": "Si2", "centre's_charge": 0.8, "centre's_neighbours": [{"atoms": "Si2–Si10", "group": "SiH₂(Si), which leaves", "length_ang": 2.499, "bond_order": 0.68, "charge": 0.14}, {"atoms": "Si2–F1", "group": "F", "length_ang": 1.783, "bond_order": 0.39, "charge": -0.61, "hydrogen_bonds_accepted": 2, "angle_from_the_leaving_atom": 161}, {"atoms": "Si2–Si3", "group": "SiH₂(Si)", "length_ang": 2.36, "bond_order": 0.92, "charge": 0.15, "angle_from_the_leaving_atom": 97}, {"atoms": "Si2–Si11", "group": "SiH₂(Si)", "length_ang": 2.36, "bond_order": 0.92, "charge": 0.16, "angle_from_the_leaving_atom": 96}, {"atoms": "Si2–O13", "group": "O(O)", "length_ang": 1.722, "bond_order": 0.66, "charge": -0.56, "hydrogen_bonds_accepted": 0, "angle_from_the_leaving_atom": 70}], "other_changing_bonds": [{"atoms": "Si10–O13", "length_ang": 2.494, "bond_order": 0.14}, {"atoms": "O12–O13", "length_ang": 1.599, "bond_order": 0.83}, {"atoms": "O14–H34", "length_ang": 1.079, "bond_order": 0.56}, {"atoms": "O16–H34", "length_ang": 1.392, "bond_order": 0.27}]}, {"point": "the products' complex", "molecules": "Si₁₀H₁₅OF + 4 H₂O", "free_energy_at_25_C_kJ_per_mol": {"ωB97M-V": -475.3, "PBE0-D3(BJ)": -452.2, "r²SCAN-D4": -465.5, "LC-ωPBE-D3(BJ)": -465.4, "ωB97M-V in C-PCM": -472.7}, "energy_without_thermal_terms_by_ωB97M-V_kJ_per_mol": -532.4, "centre": "Si2", "centre's_charge": 1.12, "centre's_neighbours": [{"atoms": "Si2–Si10", "group": "SiH₂(O)(Si), which leaves", "length_ang": 3.172, "bond_order": 0, "charge": 0.86}, {"atoms": "Si2–F1", "group": "F", "length_ang": 1.634, "bond_order": 0.62, "charge": -0.58, "hydrogen_bonds_accepted": 0}, {"atoms": "Si2–Si3", "group": "SiH₂(Si)", "length_ang": 2.358, "bond_order": 0.93, "charge": 0.16}, {"atoms": "Si2–Si11", "group": "SiH₂(Si)", "length_ang": 2.346, "bond_order": 0.93, "charge": 0.17}, {"atoms": "Si2–O12", "group": "O(Si)", "length_ang": 1.648, "bond_order": 0.73, "charge": -0.99, "hydrogen_bonds_accepted": 1}]}], "barrier": {"at_25_C_kJ_per_mol": {"ωB97M-V": 87.4, "PBE0-D3(BJ)": 74.0, "r²SCAN-D4": 54.1, "LC-ωPBE-D3(BJ)": 105.4, "ωB97M-V in C-PCM": 96.6}, "range_over_the_methods_kJ_per_mol": 51.3, "that_range_as_percent_of_ωB97M-V's_barrier": 59, "by_ωB97M-V_it_runs": "from the separate reactants to saddle 2", "its_parts_by_ωB97M-V_kJ_per_mol": {"energy_in_a_vacuum": 31.0, "the_continuum": 1.3, "zero_point_energy": -2.2, "thermal_enthalpy": -2.2, "minus_T_times_entropy": 59.6}, "the_same_rise_by_the_structures'_B3LYP-D4_kJ_per_mol": 84.7}, "rates": [{"celsius": 25, "barrier_by_ωB97M-V_kJ_per_mol": 87.4, "log10_of_the_rate_per_second_with_1_mol_per_L_of_etchant": {"ωB97M-V": -2.5, "PBE0-D3(BJ)": -0.2, "r²SCAN-D4": 3.3, "LC-ωPBE-D3(BJ)": -5.7, "ωB97M-V in C-PCM": -4.1}, "log10_of_the_dilute_rate_constant_from_the_separate_reactants_by_ωB97M-V_L_per_mol_s": -2.5}, {"celsius": 80, "barrier_by_ωB97M-V_kJ_per_mol": 99.1, "log10_of_the_rate_per_second_with_1_mol_per_L_of_etchant": {"ωB97M-V": -1.8, "PBE0-D3(BJ)": 0.2, "r²SCAN-D4": 3.2, "LC-ωPBE-D3(BJ)": -4.4, "ωB97M-V in C-PCM": -3.1}}], "net_reaction": {"about": "That bond's reaction with the neutral reagent, between separate molecules in the continuum with no explicit water, each at 1 mol/L but for water, which is pure. The path's own products may differ from these, as by taking up water. Against eight measured equilibria, ωB97M-V's net reactions are 28 kJ/mol (109%) too favourable for the four in which HF replaces a borate's OH, and 6 (47%) off on average for the rest.", "smiles": "F[Si]12[SiH2][SiH]3[SiH2][SiH]([SiH2][SiH]([SiH2]3)[SiH2]1)[SiH2]2 + OO >> F[Si]12O[SiH2][SiH]3[SiH2][SiH]([SiH2][SiH]([SiH2]3)[SiH2]1)[SiH2]2 + O", "free_energy_at_25_C_kJ_per_mol": {"ωB97M-V": -499.6, "PBE0-D3(BJ)": -473.5, "r²SCAN-D4": -488.8, "LC-ωPBE-D3(BJ)": -488.4, "CCSD(T)": -505.9, "ωB97M-V in C-PCM": -501.8}, "energy_without_thermal_terms_by_ωB97M-V_kJ_per_mol": -514.2}, "starts_in_the_search": 6698, "series": ["A bond at a corner of a ten-atom cage cut from silicon and capped with H, as on a (111) face, in which what changes is the centre's groups", "Si–Si bonds of a centre with F in cages cut from silicon, in which what changes is the site", "SiF–Si at a corner of a ten-atom cage cut from silicon and capped with H, as on a (111) face with each etchant"], "structures_ang": {"the separate cluster": ["F 1.876 -2.134 2.765", "Si 1.092 -1.247 1.609", "Si -1.159 -1.917 1.536", "Si -2.263 -0.641 -0.101", "Si -1.252 -1.003 -2.188", "Si 1.004 -0.361 -2.099", "Si 1.149 1.914 -1.541", "Si 0.135 2.288 0.543", "Si -2.117 1.635 0.453", "Si 1.247 1.026 2.183", "Si 2.115 -1.638 -0.469", "H -1.791 -1.705 2.868", "H -1.241 -3.365 1.202", "H -3.694 -1.060 -0.152", "H -1.957 -0.202 -3.227", "H -1.356 -2.441 -2.560", "H 1.651 -0.600 -3.421", "H 0.465 2.729 -2.583", "H 2.577 2.332 -1.489", "H 0.230 3.733 0.900", "H -2.766 1.877 1.772", "H -2.832 2.444 -0.571", "H 0.624 1.248 3.517", "H 2.680 1.425 2.260", "H 2.031 -3.086 -0.804", "H 3.552 -1.252 -0.402"], "the reactants' complex": ["F 2.675 0.612 -0.475", "Si 1.149 0.092 -0.898", "Si 0.622 -1.782 0.416", "Si -1.548 -2.480 -0.148", "Si -1.578 -3.104 -2.411", "Si -0.982 -1.268 -3.746", "Si -2.534 0.458 -3.399", "Si -2.506 1.107 -1.144", "Si -3.059 -0.721 0.221", "Si -0.351 1.877 -0.611", "Si 1.174 -0.531 -3.164", "O 0.114 0.584 4.482", "O -0.322 1.067 3.193", "O 3.419 1.523 2.097", "O 1.374 3.161 2.972", "O 2.552 -0.404 3.887", "H 1.603 -2.861 0.115", "H 0.712 -1.453 1.862", "H -1.913 -3.649 0.704", "H -0.626 -4.228 -2.633", "H -2.941 -3.569 -2.788", "H -0.978 -1.666 -5.184", "H -2.200 1.625 -4.261", "H -3.894 -0.020 -3.770", "H -3.478 2.216 -0.924", "H -4.439 -1.178 -0.101", "H -3.025 -0.316 1.652", "H -0.302 2.392 0.780", "H 0.040 2.977 -1.536", "H 2.166 -1.620 -3.376", "H 1.565 0.636 -4.001", "H 0.993 0.160 4.272", "H 3.278 1.243 1.174", "H 2.153 2.669 2.619", "H 4.346 1.805 2.145", "H 1.116 3.766 2.260", "H 0.225 1.892 3.077", "H 2.490 -1.245 3.409", "H 2.912 0.236 3.228"], "saddle 1": ["F -0.294 -2.794 -2.457", "Si -0.112 -1.503 -1.411", "Si 0.950 -0.221 -3.203", "Si 1.589 1.990 -2.697", "Si 3.107 1.986 -0.910", "Si 2.160 0.735 0.833", "Si 0.182 1.779 1.538", "Si -1.316 2.000 -0.253", "Si -0.275 3.213 -1.969", "Si -1.963 -0.080 -1.139", "Si 1.756 -1.439 0.033", "O -0.854 -2.809 -0.073", "O -2.098 -3.451 -0.460", "O -1.372 -2.272 2.224", "O 0.640 -1.621 3.842", "O -3.181 -0.354 2.607", "H 2.186 -0.898 -3.711", "H 0.048 -0.120 -4.395", "H 2.205 2.678 -3.871", "H 3.398 3.376 -0.458", "H 4.399 1.363 -1.314", "H 3.109 0.652 1.983", "H -0.442 1.012 2.652", "H 0.510 3.134 2.066", "H -2.534 2.725 0.220", "H -1.244 3.414 -3.084", "H 0.136 4.561 -1.484", "H -3.052 -0.649 -0.297", "H -2.560 0.192 -2.480", "H 1.701 -2.370 1.194", "H 2.940 -1.847 -0.779", "H -1.091 -2.487 1.101", "H -0.579 -2.022 2.781", "H 0.654 -0.658 3.968", "H -2.040 -1.532 2.313", "H 1.509 -1.829 3.463", "H -1.775 -4.185 -1.013", "H -2.737 0.474 2.852", "H -3.657 -0.142 1.788"], "intermediate 1": ["F 1.995 -0.802 1.522", "Si 0.962 -0.610 0.026", "Si -0.205 1.181 1.037", "Si -2.539 0.894 1.002", "Si -3.099 -1.264 1.732", "Si -2.236 -2.871 0.258", "Si -3.011 -2.449 -1.913", "Si -2.229 -0.337 -2.559", "Si -3.309 1.223 -1.185", "Si 0.106 -0.225 -2.252", "Si 0.114 -2.796 0.254", "O 3.781 -0.623 -0.269", "O 2.451 -0.358 -0.877", "O 3.204 1.219 2.850", "O 2.982 2.293 -1.166", "O 3.605 3.021 1.135", "H 0.194 1.428 2.453", "H 0.100 2.437 0.289", "H -3.161 1.896 1.919", "H -2.554 -1.490 3.101", "H -4.581 -1.401 1.816", "H -2.674 -4.228 0.701", "H -4.500 -2.503 -1.956", "H -2.498 -3.505 -2.831", "H -2.598 -0.086 -3.985", "H -2.991 2.615 -1.613", "H -4.789 1.060 -1.255", "H 0.664 -1.213 -3.229", "H 0.503 1.116 -2.789", "H 0.588 -3.620 -0.899", "H 0.598 -3.478 1.489", "H 3.537 -0.787 0.666", "H 2.755 1.329 -1.150", "H 3.329 2.700 0.160", "H 2.718 0.464 2.445", "H 2.625 1.552 3.554", "H 2.172 2.744 -1.453", "H 3.429 2.263 1.839", "H 4.560 3.211 1.131"], "saddle 2": ["F 1.915 -1.028 1.313", "Si 0.919 -0.621 -0.109", "Si -0.309 1.051 1.016", "Si -2.634 0.875 0.731", "Si -3.319 -1.328 1.157", "Si -2.360 -2.793 -0.404", "Si -2.924 -2.113 -2.573", "Si -2.032 0.027 -2.905", "Si -3.186 1.470 -1.466", "Si 0.282 0.066 -2.425", "Si -0.019 -2.785 -0.207", "O 3.769 -0.273 -0.339", "O 2.323 -0.211 -1.018", "O 3.084 2.741 2.379", "O 2.794 0.451 3.412", "O 3.960 2.336 0.104", "H -0.042 1.053 2.485", "H 0.123 2.388 0.511", "H -3.308 1.793 1.697", "H -2.912 -1.722 2.536", "H -4.805 -1.419 1.089", "H -2.865 -4.176 -0.151", "H -4.404 -2.106 -2.756", "H -2.356 -3.080 -3.556", "H -2.273 0.447 -4.321", "H -2.787 2.886 -1.707", "H -4.659 1.376 -1.681", "H 0.891 -0.802 -3.479", "H 0.699 1.463 -2.757", "H 0.535 -3.498 -1.397", "H 0.343 -3.610 0.984", "H 3.539 -0.699 0.512", "H 2.430 -0.132 2.709", "H 3.465 2.576 1.382", "H 2.927 1.813 2.827", "H 2.223 3.189 2.308", "H 2.135 0.439 4.124", "H 4.890 2.607 0.041", "H 3.945 1.347 -0.066"], "the products' complex": ["F -1.542 -1.499 -2.419", "Si -1.071 -0.295 -1.420", "Si -2.145 1.690 -2.099", "Si -1.356 3.536 -0.875", "Si 0.991 3.592 -0.873", "Si 1.838 1.607 0.051", "Si 1.016 1.262 2.227", "Si -1.314 1.519 2.420", "Si -2.065 3.474 1.361", "Si -2.389 -0.333 1.465", "Si 1.271 -0.158 -1.388", "O -1.573 -0.774 0.075", "O -0.555 -3.506 0.439", "O 3.132 -4.010 -0.605", "O 0.699 -4.199 -1.895", "O 1.875 -3.096 1.676", "H -1.825 1.888 -3.539", "H -3.619 1.544 -1.949", "H -1.886 4.773 -1.520", "H 1.509 3.749 -2.260", "H 1.442 4.763 -0.071", "H 3.326 1.691 0.132", "H 1.401 -0.103 2.686", "H 1.673 2.248 3.129", "H -1.682 1.567 3.865", "H -1.520 4.669 2.061", "H -3.551 3.528 1.437", "H -2.354 -1.515 2.358", "H -3.799 -0.031 1.106", "H 1.861 -1.439 -0.928", "H 1.759 0.144 -2.761", "H 0.271 -3.325 0.951", "H -0.975 -2.633 0.339", "H 3.681 -3.336 -1.034", "H 2.025 -2.145 1.787", "H 2.315 -4.065 -1.162", "H 0.167 -3.922 -1.106", "H 0.555 -3.502 -2.553", "H 2.417 -3.357 0.891"]}, "run_times": ["search by a learned potential (OrbMol-v2) plus a model of solvation (39 atoms): 986 s on 32 vCPUs (Intel Xeon).", "convergence of saddles, with the descents to their ends, by B3LYP-D4 in C-PCM water, in PySCF, 2 runs (39 atoms): 1,930 to 2,279 s each on 32 vCPUs (AMD EPYC, Intel Xeon).", "relaxation of the lowest candidates by B3LYP-D4 in C-PCM water, in PySCF, 3 runs (39 atoms): 1,204 to 1,538 s each on 32 vCPUs (AMD EPYC, Intel Xeon).", "vibrations by B3LYP-D4 in C-PCM water, in PySCF, 12 runs (26 to 39 atoms): 807 to 2,296 s each on 32 vCPUs (AMD EPYC, Intel Xeon).", "search by a learned potential (OrbMol-v2) plus a model of solvation, 3 runs (13 to 27 atoms): 38 to 341 s each on 16 vCPUs (AMD EPYC).", "relaxation of the lowest candidates by B3LYP-D4 in C-PCM water, in PySCF, 2 runs (26 to 27 atoms): 113 to 123 s each on 16 vCPUs (AMD EPYC).", "relaxation of the lowest candidates by B3LYP-D4 in C-PCM water, in PySCF, 3 runs (3 to 13 atoms): 17 to 130 s each on 4 vCPUs (AMD EPYC).", "vibrations by B3LYP-D4 in C-PCM water, in PySCF, 3 runs (3 to 13 atoms): 7 to 184 s each on 4 vCPUs (AMD EPYC, Intel Xeon).", "search by a learned potential (OrbMol-v2) plus a model of solvation, 2 runs (3 to 4 atoms): 10 to 60 s each on 4 vCPUs (AMD EPYC).", "def2-TZVPD single points in PySCF, in four functionals in SMD water, and in ωB97M-V also in C-PCM and a vacuum, 5 runs (39 atoms): 923 to 1,196 s each on 16 vCPUs (AMD EPYC, Intel Xeon).", "def2-TZVPD single points in PySCF, in four functionals in SMD water, and in ωB97M-V also in C-PCM and a vacuum, 2 runs (26 to 27 atoms): 482 to 487 s each on 8 vCPUs (AMD EPYC, Intel Xeon).", "def2-TZVPD single points in PySCF, in four functionals in SMD water, and in ωB97M-V also in C-PCM and a vacuum, 3 runs (3 to 13 atoms): 18 to 108 s each on 4 vCPUs (AMD EPYC, Intel Xeon)."]}